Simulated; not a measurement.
{"formula": "Cu2ZnSnS4", "space_group": "I-4", "property": "relaxed structure and ground state", "method": {"name": "r²SCAN+D3", "program": "dft", "in_general": "The crystal is relaxed with density functional theory in a plane-wave PAW code, using r²SCAN+D3, with spin. That is r²SCAN, a meta-GGA functional, with the D3(BJ) correction for dispersion forces. DFT starts from a learned potential's guess (PET-MAD or PET-OMat) where that lies near the starting structure, and from the starting structure too where the guess goes far. A few collinear magnetic orders are tried wherever a moment survives, and the relaxation keeps the starting symmetry unless such an order lowers it. All this is at 0 K, for perfectly ordered crystals, without zero-point energy, spin–orbit coupling or a Hubbard U. D3 adds an attraction between pairs of atoms, whose strength goes by their elements and their numbers of neighbours. It is used with Becke–Johnson damping and without its three-body term. D4 has one, but its pair terms differ too, since they depend on charges and have other fitted numbers. In the binding between layers, chains or molecules, that difference outweighed the triples in about half of 38 crystals that we compared. For some elements the pairs' strength can change abruptly with the number of neighbours, which put steps of up to 75 meV per atom in the energies of their measured crystals as we scaled the cells. Such steps turned up with Cr, Mn, Fe, Co, Ni, Ge, Mo, Tc, Ru, Pd, In, Sn, W, Re, Tl and Pb, though seldom with some of them."}, "notes": ["The dispersion term of r²SCAN+D3 can change abruptly with an atom's number of neighbours. As we scaled measured crystals' cells, this put steps of up to 6 meV per atom in the energies of some with Sn. We didn't check this crystal or its elements' references for such a step. One could make its cell and energy wrong."], "values": {"volume_Å3_per_atom": 19.49, "density_g_per_cm3": 4.68, "formation_energy_eV_per_atom": -0.567, "band_gap_eV": 0.53, "least_direct_gap_eV": 0.53, "magnetic_order": "none"}, "structure": {"cell": {"a": 5.383, "c": 10.763}, "sites": [["Cu", "2a", 0, 0, 0], ["Cu", "2c", 0, 0.5, 0.25], ["Zn", "2b", 0, 0, 0.5], ["Sn", "2d", 0, 0.5, 0.75], ["S", "8g", 0.2419, 0.2648, 0.3793]], "relaxed_in": "r²SCAN+D3", "starting_structure": "a measured one from the Crystallography Open Database", "before_relaxation": {"space_group": "I-4", "cell": {"a": 5.434, "c": 10.85}, "sites": [["Cu", "2a", 0, 0, 0], ["Cu", "2c", 0, 0.5, 0.25], ["Zn", "2b", 0, 0, 0.5], ["Sn", "2d", 0, 0.5, 0.75], ["S", "8g", 0.2434, 0.2562, 0.3782]]}}, "measured": ["Measured at 293 K: a = 5.434 Å and c = 10.850 Å (Choubrac et al., Inorganic Chemistry, 2012; COD 4328658). The relaxed volume is 2.7% smaller. In the measured cell, the relaxed fractional coordinates put every atom within 0.05 Å of its measured place."], "notes_on_the_results": {"notes": ["Relaxed Cu₂ZnSnS₄: space group I-4, 8 atoms in the primitive cell, 19.49 Å³ per atom, 4.68 g/cm³", "Neighbours: Cu1 has 4 S at 2.29 Å [CuS₄ tetrahedron]. Cu2 has 4 S at 2.29 Å [CuS₄ tetrahedron, angles 105 to 112°]. Zn has 4 S at 2.33 Å [ZnS₄ tetrahedron]. Sn has 4 S at 2.43 Å [SnS₄ tetrahedron]. S has 2 Cu at 2.29 Å, 1 Zn at 2.33 Å and 1 Sn at 2.43 Å. The shortest Cu–Cu distance is 3.81 Å, Cu–Zn 3.81 Å, Cu–Sn 3.81 Å and Zn–Sn 3.81 Å.", "Formation energy: −0.567 eV per atom, from fcc Cu (space group Fm-3m), hcp Zn (space group P6_3/mmc), grey Sn (space group Fd-3m) and orthorhombic S₈ (space group Fddd).", "Magnetism: no moments survive from a start with parallel spins.", "Band gap (r²SCAN+D3): 0.53 eV, direct, at Γ."]}, "run_times": {"this_calculation": ["r²SCAN+D3 single point, 3 runs (8 atoms): from 12 s (245 k-points) to 13 s (256 k-points) on 4 vCPUs (AMD EPYC), summing to 38 s.", "r²SCAN+D3 relaxation (8 atoms, 128 k-points, 5 steps): 15 s on 4 vCPUs (AMD EPYC).", "r²SCAN+D3 single point with band energies, 2 runs (8 atoms, 128 k-points): 6 s (bands at 3 k-points) and 47 s (bands at 126 k-points) on 4 vCPUs (AMD EPYC).", "s-dftd3, D3 dispersion energies at several volumes (8 atoms): 1 s on 4 vCPUs (Intel Xeon).", "Together these used 7.1 vCPU-minutes."]}}